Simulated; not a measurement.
{"formula": "Y6CrGe2S14", "space_group": "P1", "property": "refractive index and optical absorption", "method": {"name": "r²SCAN by independent particles, moved to HSE06's gap, without excitons, local fields, phonons or spin–orbit coupling", "program": "dft", "known_error": "We have no test on magnets, and in our tests on 54 other crystals with direct gaps over 1.2 eV, it missed the refractive index measured below the gap by 3% on average."}, "notes": ["HSE06 can open a false gap in a magnetic chalcogenide, pnictide or intermetallic compound of V, Cr, Fe, Co or Ni that is really a metal, or make a real gap far too wide: in one of our tests three times the measured one.", "The onsets share the error of HSE06's gap. In our tests on 44 magnetic insulators of 3d metals, HSE06 missed the measured gap, mostly an edge of absorption, by 0.7 eV on average, and was usually too wide.", "The remaining notes are on the crystal's structure and ground state.", "r²SCAN can choose the wrong magnetic order, or give one to a crystal that really has none."], "caution": "Some of these results are doubtful; see the notes after them.", "values": {"refractive_index_at_long_wavelengths": 2.54, "electronic_permittivity": 6.47, "refractive_index_at_589_nm": 2.78, "refractive_index_at_589_nm_by_polarisation": {"at 35° from c": 2.7, "at 39° from b": 2.74, "at 46° from a": 2.9}, "birefringence_at_long_wavelengths": 0.053, "birefringence_at_589_nm": 0.195, "abbe_number": null, "onset_of_direct_absorption_at_1_per_μm_eV": 1.74, "onset_above_band_gap_eV": 0.02, "onset_of_direct_absorption_at_10_per_μm_eV": 4.19, "direct_absorption_at_589_nm_per_μm": 2.9, "efficiency_of_an_ideal_solar_cell_0.5_μm_thick_by_direct_absorption_percent": 23.5}, "structure": {"cell": {"a": 5.9, "b": 9.682, "c": 9.78, "alpha": 60.57, "beta": 89.5, "gamma": 89.98}, "sites": [["Y", "1a", 0, 0, 0], ["Y", "1a", 0.0004, 0.9202, 0.5783], ["Y", "1a", 0.0026, 0.4939, 0.0763], ["Y", "1a", 0.5039, 0.362, 0.8505], ["Y", "1a", 0.5087, 0.2763, 0.4364], ["Y", "1a", 0.5094, 0.779, 0.3577], ["Cr", "1a", 0.3128, 0.1412, 0.2108], ["Ge", "1a", 0.4225, 0.8067, 0.8828], ["Ge", "1a", 0.9317, 0.47, 0.5489], ["S", "1a", 0.0657, 0.2926, 0.9568], ["S", "1a", 0.0815, 0.2363, 0.3593], ["S", "1a", 0.0822, 0.8984, 0.3154], ["S", "1a", 0.2633, 0.7144, 0.1184], ["S", "1a", 0.2648, 0.0436, 0.7412], ["S", "1a", 0.265, 0.6601, 0.7917], ["S", "1a", 0.3034, 0.4736, 0.5462], ["S", "1a", 0.5479, 0.3837, 0.118], ["S", "1a", 0.5502, 0.0424, 0.0682], ["S", "1a", 0.5648, 0.983, 0.476], ["S", "1a", 0.7718, 0.233, 0.6918], ["S", "1a", 0.7723, 0.6196, 0.6365], ["S", "1a", 0.7761, 0.5615, 0.3134], ["S", "1a", 0.795, 0.8029, 0.8873]], "relaxed_in": "r²SCAN", "starting_structure": "a calculated one from the Alexandria database"}, "ground_state": {"method": "r²SCAN", "program": "dft", "energy_above_hull_meV_per_atom": 16, "magnetic_order": "antiferromagnetic"}, "notes_on_the_results": {"notes": ["Every transition is moved up by 1.08 eV, which makes the least direct gap 1.74 eV, as in HSE06. The band gap in HSE06 is 1.72 eV, and without phonons nothing is absorbed between the two.", "The transition across r²SCAN's least direct gap is weak: its Kane energy 2|p|²/m is 0.02 eV, as a mean over polarisations. The first transition at that point whose mean Kane energy is 1 eV or more lies 2.74 eV higher.", "The polarisations' onsets lie close together: their spread, from where one reaches 1 per μm to where all do, is 0.01 eV.", "Up to 9 eV, the mean ε₂, smoothed by 0.1 eV, has peaks of 1.1 at 2.3 eV, 0.85 at 3.2 eV and 10 at 6.2 eV.", "Light of 589 nm lies above the direct gap, so the index there is the real part of a complex one, which we haven't tested and which can change fast with the wavelength. The mean index doesn't rise from 656 nm to 486, where it is 2.69 and 2.59, so it has no Abbe number.", "Sunlight (AM1.5G) offers 22.0 mA/cm² above the band gap of 1.72 eV, of which a film 500 nm thick on a mirror, with no reflection at its front, absorbs 18.1. With only the radiative loss of a perfect absorber with that gap, a film's efficiency would be 23.5%. That is as uncertain as the absorption near the edge.", "The shift exceeds the gap that it corrects, so the strength of the absorption near the edge is uncertain. Where that absorption is strong, the index is uncertain too, even at long wavelengths. In a magnet one shift for all transitions is crude, and those within an ion's own shell, which colour many such crystals, are missing.", "The remaining notes are on the crystal's structure and ground state.", "The crystal's relaxation began in space group P3 with 23 atoms in the primitive cell, and didn't keep that symmetry.", "Without a U, the gap in r²SCAN of a compound with moments on an open d shell can be several times too narrow."]}, "run_times": {"this_property": ["HSE06 single point with band energies (46 atoms, 8 k-points, bands at 7 k-points, spin-polarised): 3.4 min on 32 vCPUs (AMD EPYC).", "r²SCAN single point with independent-particle optics (46 atoms, 48 k-points, 24-point k-mesh for the optics, 445 bands, k·p interpolation between the k-points, spin-polarised): 5.2 min on 16 vCPUs (AMD EPYC).", "r²SCAN single point with independent-particle optics (46 atoms, 48 k-points, 1 k-point for the optics, 135 empty bands, spin-polarised): 5.7 min on 16 vCPUs (AMD EPYC).", "Together these used 4.7 vCPU-hours."]}}